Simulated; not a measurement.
{"material": "amorphous Ge₃₀Se₄₂Te₂₈", "family": "selector and phase-change alloys", "design": {"base": "Se", "second": "Te", "second_percent": 28, "third": "Ge", "third_percent": 30, "fourth": null, "fourth_percent": 0}, "nominal_atomic_percent": {"Ge": 30.0, "Se": 42.0, "Te": 28.0}, "method": "One cell of this glass, which learned potentials quenched from the melt and DFT then relaxed. One cell's values scatter about the glass's. The melts were cooled under a load, which was chosen to bring six trial glasses near their measured densities. So fast a quench leaves more disorder than a real glass has, and the composition may really crystallise or unmix. VASP then calculated the cells in r²SCAN+rVV10 at one k-point, without spin. A cell counts as relaxed if no force is over 0.15 eV/Å. A learned potential proposes how the ions follow a strain or a field, and directions in which it slides are pinned. That can leave one cell's modulus a fifth too high. The moduli are Voigt's averages, an upper bound. Neighbours are counted within 0.4 Å of the sum of their covalent radii but not across four-membered rings, and their means are over the atoms. The mean bond length averages each kind of bond's median. The formation energy is from the elements' crystals and molecules, whose runs had their own cutoff and k-meshes, with no correction. The electrons' responses are plain r²SCAN's. The spectrum is of independent electrons on a finer mesh, with the empty bands raised by HSE06's shift. Tauc's line is fitted where α is 100,000 to 400,000 per cm. The index is at 1550 nm, from that spectrum alone. The index leaves out the defects' absorption, below the Tauc gap or under 0.25 eV in r²SCAN. A nearly gapless cell's index can be a fifth from the others'.", "check_against_measurements": {"summary": "Against measurements on chalcogenide films and glasses, this method's mean error, and its root-mean-square error in a change, were: density 3% low and 4% (32 cases, and 1 with no value); Young's modulus 14% low and 20% (32 cases); index 7% high and 11% (18 cases); dielectric constant κ 4% high and 24% (8 cases, and 2 with no value); Tauc gap 22% low and 29% (27 cases). Over amorphous materials of all sorts, they were 1% high and 2% for 50 bond lengths, and 1% high and 13% for 53 coordination numbers. Between like materials the Tauc gap did no better than predicting no change. There were too few cases to judge dielectric constant κ. No formation energy or thermal conductivity was compared.", "properties": {"density": {"bar": "met", "least_change_taken_as_resolved": "10%"}, "Young's modulus": {"bar": "missed, with an error in a change of 20%, against a bar of 13% and 44% for predicting no change", "least_change_taken_as_resolved": "22%"}, "refractive index": {"bar": "missed, with an error in a change of 11%, against a bar of 3.5% and 22% for predicting no change", "least_change_taken_as_resolved": "13%"}, "mean bond length": {"bar": "missed, with an error in a change of 2.7% among films, against a bar of 2% and 22% for predicting no change", "least_change_taken_as_resolved": "4%"}, "mean coordination number": {"bar": "missed, with an error in a change of 13% (15% among films), against a bar of 10% and 69% for predicting no change", "least_change_taken_as_resolved": "17%"}}, "failed": {"Tauc gap, between like materials": "an error in a change of 29%, against a bar of 9% and 24% for predicting no change"}}, "atoms_in_the_cell": {"Ge": 30, "Se": 42, "Te": 28}, "density_g_per_cm3": 4.729, "youngs_modulus_gpa": 17.323, "mean_coordination": 2.64, "mean_bond_length_angstrom": 2.496, "formation_energy_ev_per_atom": -0.095, "bulk_modulus_gpa": 14.052, "shear_modulus_gpa": 6.691, "failures": [], "structure_from_the_learned_potential": {"cubic_cell_side_angstrom": 14.658, "positions_angstrom": {"Ge": [[10.952, 8.21, 0.095], [13.157, 7.621, 2.315], [9.064, 12.239, 9.137], [3.263, 5.749, 7.093], [8.203, 7.083, 12.492], [10.924, 11.244, 2.191], [4.648, 12.461, 2.492], [13.271, 2.866, 13.035], [14.08, 2.85, 5.073], [1.128, 5.6, 13.997], [7.459, 11.672, 3.744], [1.099, 12.578, 8.464], [12.354, 12.109, 7.992], [10.062, 5.106, 8.131], [6.852, 1.834, 7.204], [8.116, 4.362, 5.207], [10.149, 7.439, 5.82], [14.036, 1.034, 1.849], [13.186, 0.339, 10.429], [9.619, 0.041, 8.964], [14.282, 5.24, 7.173], [2.354, 6.613, 3.554], [5.617, 1.098, 0.456], [4.521, 5.317, 13.032], [6.948, 3.696, 2.38], [3.694, 0.633, 8.448], [10.263, 0.713, 12.573], [6.609, 3.969, 13.282], [3.061, 9.539, 4.404], [7.253, 10.606, 11.081]], "Se": [[9.565, 11.318, 11.283], [13.537, 5.213, 13.244], [2.543, 11.593, 3.308], [10.435, 5.021, 5.477], [8.035, 4.83, 11.584], [13.757, 5.239, 4.835], [12.086, 1.607, 4.846], [5.802, 1.773, 12.815], [10.226, 11.445, 7.207], [11.033, 2.595, 13.848], [9.586, 10.142, 0.544], [12.226, 12.607, 0.725], [3.371, 12.978, 7.937], [9.585, 12.742, 3.489], [10.521, 7.545, 12.496], [0.8, 10.326, 9.28], [4.82, 2.872, 1.858], [12.021, 13.828, 12.081], [8.214, 3.906, 0.404], [6.825, 11.548, 8.901], [1.298, 6.73, 7.944], [5.883, 13.35, 4.334], [8.3, 2.362, 3.892], [13.312, 2.677, 10.647], [0.021, 2.887, 7.382], [5.403, 1.709, 5.315], [9.363, 1.736, 10.581], [2.679, 3.885, 13.422], [13.206, 8.737, 0.075], [3.387, 1.991, 6.509], [8.959, 0.814, 6.789], [6.756, 5.62, 3.746], [1.006, 8.348, 4.475], [10.791, 6.651, 1.854], [8.947, 7.346, 7.835], [4.227, 8.012, 2.99], [5.986, 0.761, 9.112], [7.176, 4.215, 7.41], [12.034, 14.619, 8.312], [0.724, 14.007, 10.447], [2.933, 4.75, 4.968], [7.058, 8.268, 10.741]], "Te": [[1.316, 11.684, 13.299], [2.29, 1.998, 10.122], [5.657, 11.815, 12.789], [4.108, 4.035, 9.038], [4.612, 7.7, 14.04], [11.715, 2.12, 2.356], [7.499, 9.923, 5.622], [7.266, 7.451, 0.202], [1.204, 1.701, 3.587], [13.084, 10.749, 10.122], [4.121, 6.259, 10.653], [3.828, 9.791, 6.903], [6.381, 10.777, 1.541], [0.357, 1.296, 14.092], [7.857, 0.114, 1.392], [12.468, 6.486, 8.573], [1.873, 9.685, 0.423], [12.517, 8.433, 6.275], [14.295, 12.564, 6.314], [1.672, 7.9, 12.866], [12.682, 10.057, 3.724], [8.717, 13.618, 13.755], [0.752, 5.346, 1.886], [3.637, 14.069, 0.667], [3.27, 11.168, 11.432], [14.14, 13.157, 2.301], [9.026, 8.487, 3.763], [5.235, 7.461, 7.014]]}}, "structure_relaxed_by_dft": {"cubic_cell_side_angstrom": 14.712, "positions_angstrom": {"Ge": [[11.098, 8.29, 0.112], [13.274, 7.691, 2.393], [9.015, 12.272, 9.123], [3.241, 5.802, 7.155], [8.326, 7.182, 12.571], [11.079, 11.32, 2.165], [4.79, 12.541, 2.41], [13.35, 2.864, 12.981], [14.114, 2.832, 5.124], [1.201, 5.648, 14.025], [7.632, 11.705, 3.733], [1.001, 12.546, 8.478], [12.333, 12.117, 7.975], [10.008, 5.019, 8.14], [6.647, 1.689, 7.26], [8.008, 4.288, 5.324], [10.134, 7.346, 5.809], [14.102, 1.102, 1.804], [13.088, 0.369, 10.269], [9.507, 0.009, 8.911], [14.323, 5.258, 7.183], [2.364, 6.651, 3.562], [5.767, 1.219, 0.431], [4.648, 5.435, 12.952], [6.971, 3.758, 2.427], [3.641, 0.482, 8.95], [10.296, 0.75, 12.555], [6.755, 4.115, 13.382], [3.105, 9.625, 4.266], [7.253, 10.701, 11.188]], "Se": [[9.561, 11.478, 11.303], [13.658, 5.2, 13.273], [2.634, 11.668, 3.07], [10.378, 4.906, 5.53], [8.25, 4.923, 11.694], [13.741, 5.203, 4.856], [12.116, 1.581, 4.802], [6.125, 1.868, 12.869], [10.189, 11.396, 7.218], [11.107, 2.625, 13.827], [9.724, 10.228, 0.539], [12.474, 12.567, 0.698], [3.321, 12.944, 8.071], [9.737, 12.826, 3.474], [10.639, 7.706, 12.56], [0.733, 10.319, 9.383], [4.854, 2.981, 1.8], [12.025, 13.922, 12.006], [8.325, 3.989, 0.513], [6.808, 11.504, 8.937], [1.205, 6.869, 7.832], [5.987, 13.325, 4.339], [8.221, 2.35, 3.942], [13.282, 2.711, 10.597], [14.692, 2.9, 7.458], [4.941, 1.365, 5.62], [9.335, 1.725, 10.553], [2.789, 3.979, 13.422], [13.359, 8.78, 0.127], [3.084, 1.853, 6.976], [8.79, 0.744, 6.736], [6.723, 5.631, 3.866], [1.027, 8.457, 4.404], [10.912, 6.686, 1.842], [8.839, 7.214, 7.771], [4.251, 7.998, 2.936], [6.023, 0.655, 9.253], [6.981, 4.07, 7.467], [11.896, 14.653, 8.185], [0.605, 14.337, 10.023], [2.906, 4.811, 4.999], [7.136, 8.35, 10.836]], "Te": [[1.372, 11.771, 13.483], [2.909, 1.492, 11.165], [5.671, 12.123, 12.775], [3.615, 4.049, 9.117], [4.718, 7.809, 13.992], [11.778, 2.196, 2.34], [7.623, 9.928, 5.603], [7.334, 7.457, 0.203], [1.213, 1.754, 3.591], [13.094, 10.88, 10.183], [4.461, 6.307, 10.524], [3.869, 10.03, 6.735], [6.516, 10.811, 1.539], [0.352, 1.254, 14.065], [7.948, 0.158, 1.437], [12.436, 6.413, 8.595], [1.952, 9.697, 0.464], [12.475, 8.355, 6.402], [14.265, 12.437, 6.285], [1.781, 7.952, 12.928], [12.676, 10.1, 3.804], [8.781, 13.74, 13.849], [0.861, 5.321, 1.864], [3.848, 14.149, 0.519], [3.25, 11.362, 11.526], [14.206, 13.323, 2.404], [9.113, 8.444, 3.713], [5.119, 7.636, 7.009]]}}, "run_times": ["melt and quench on a learned NEP in LAMMPS, and an anneal on PET-MAD-S 1.6, 6 runs (100 atoms): 816 to 1,136 s each on 4 vCPUs (AMD EPYC, Intel Xeon).", "r²SCAN+rVV10 relaxation in VASP, 6 runs (100 atoms): 544 to 1,751 s each on 16 vCPUs (AMD EPYC, Intel Xeon).", "r²SCAN response to a field in VASP, 4 runs (100 atoms): 1,873 to 3,301 s each on 16 vCPUs (AMD EPYC).", "r²SCAN+rVV10 force constants in VASP, 4 runs (100 atoms): 467 to 850 s each on 16 vCPUs (AMD EPYC, Intel Xeon).", "r²SCAN+rVV10 elastic constants in VASP, 6 runs (100 atoms): 716 to 2,013 s each on 16 vCPUs (AMD EPYC, Intel Xeon).", "HSE06 levels in VASP, 4 runs (100 atoms): 177 to 261 s each on 16 vCPUs (AMD EPYC, Intel Xeon).", "r²SCAN optical spectrum in VASP, 4 runs (100 atoms): 427 to 815 s each on 16 vCPUs (AMD EPYC)."]}